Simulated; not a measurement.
{"formula": "C4H4Li2O6", "space_group": "Cc", "property": "band gap under pressure", "method": {"name": "r²SCAN+rVV10, from cells of slightly less and more volume with the shape and atoms relaxed, at 0 K", "program": "dft", "known_error": "In our tests of r²SCAN on nine mostly stiff crystals without moments, the gap's dE/d ln V was on average 1.0 eV from the measured one and its dE/dP 7 meV per GPa, though a soft crystal's error per GPa can be many times that."}, "notes": ["The remaining notes are on the crystal's structure and ground state.", "The gap in r²SCAN+rVV10 is typically 20 to 30% too narrow, by our tests."], "values": {"gap_slope_with_pressure_meV_per_GPa": -87.7, "gap_slope_with_log_volume_eV": 2.56, "least_direct_gap_slope_with_log_volume_eV": 1.72, "hydrostatic_bulk_modulus_GPa": 29.2}, "structure": {"cell": {"a": 9.644, "b": 5.346, "c": 11.136, "beta": 93.75}, "sites": [["Li", "4a", 0, 0.0352, 0], ["Li", "4a", 0.2178, 0.4008, 0.1416], ["H", "4a", 0.1855, 0.084, 0.7068], ["H", "4a", 0.2454, 0.278, 0.4254], ["H", "4a", 0.3162, 0.1074, 0.9201], ["H", "4a", 0.4119, 0.1742, 0.724], ["C", "4a", 0.0331, 0.4762, 0.4408], ["C", "4a", 0.379, 0.0145, 0.2484], ["C", "4a", 0.3874, 0.0341, 0.3875], ["C", "4a", 0.4773, 0.2034, 0.1978], ["O", "4a", 0.0771, 0.2564, 0.4284], ["O", "4a", 0.1003, 0.3506, 0.9946], ["O", "4a", 0.1056, 0.341, 0.7152], ["O", "4a", 0.2436, 0.0694, 0.2016], ["O", "4a", 0.3484, 0.2757, 0.4234], ["O", "4a", 0.4257, 0.392, 0.1439]], "relaxed_in": "r²SCAN+rVV10", "starting_structure": "a measured one from the Crystallography Open Database"}, "ground_state": {"method": "r²SCAN+rVV10", "program": "dft", "energy_above_hull_meV_per_atom": 128, "band_gap_eV": 4.92, "magnetic_order": "none"}, "notes_on_the_results": {"notes": ["With 2% less and more volume (steps of 0.02 in ln V), and the shape and atoms relaxed, the pressure changes by +0.61 and −0.56 GPa, which is a bulk modulus of 29.2 GPa. Each 1% of volume changes a by 0.07%, b by 0.22% and c by 0.71%, and the angles too.", "The r²SCAN+rVV10 gap changes by −51 meV when squeezed and by +52 meV when stretched, so dE/d ln V is 2.56 eV and dE/dP is −87.7 meV per GPa.", "The least direct gap changes by −36 meV when squeezed and by +32 meV when stretched, so its dE/d ln V is 1.72 eV and its dE/dP is −58.9 meV per GPa."]}, "run_times": {"this_property": ["r²SCAN+rVV10 relaxation in a fixed cell, 7 runs (32 atoms, 144 k-points): from 27 s (5 steps) to 53 s (8 steps) on 16 vCPUs (AMD EPYC), summing to 4.5 min.", "r²SCAN+rVV10 single point with band energies, 3 runs (32 atoms): from 12 s (50 k-points, bands at 38 k-points) to 16 s (30 k-points, bands at 53 k-points) on 16 vCPUs (AMD EPYC), summing to 43 s.", "Together these used 83 vCPU-minutes."]}}